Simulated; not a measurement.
{"formula": "SrGeWO6", "space_group": "P312", "property": "surface energy and band edges", "of": {"face": "(0 0 0 1)", "termination": "half a plane of Sr, with 3 O at 1.61 Å beneath it as cut"}, "method": {"name": "r²SCAN on a slab, with HSE06 for the band edges that are marked so", "program": "dft", "known_error": "In our tests on ten faces, ionisation energies were on average 0.4 eV off in HSE06 and 0.8 in r²SCAN, and up to 1.1 and 1.7 too low (MgO), and seven faces' affinities 0.3 and 0.4 eV off on average, and up to 0.9 and 1.2; the surface energy is untested."}, "notes": ["The cut leaves half of one plane on each side, and a face that ends in a whole plane can have very different values.", "The cut breaks 13.3 Sr–O (2.55 Å) bonds per nm², for the two new faces together.", "The slab is bare and stoichiometric. A learned potential (PET-OMat) chose its cut and starting positions, from which r²SCAN relaxed it, with its middle held. A reconstruction may have been missed.", "The values leave out spin–orbit coupling.", "The remaining notes are on the crystal's structure and ground state.", "In a wide-gap oxide of Ti, V, Nb, Ta, Mo or W, the gap in r²SCAN is typically 0 to 15% below the measured edge of absorption, by our tests."], "caution": "Some of these results are doubtful; see the notes after them.", "structure": {"cell": {"a": 5.102, "c": 5.355}, "sites": [["Sr", "1a", 0, 0, 0], ["Ge", "1d", "1/3", "2/3", 0.5], ["W", "1f", "2/3", "1/3", 0.5], ["O", "6l", 0.0035, 0.3885, 0.6994]], "relaxed_in": "r²SCAN", "starting_structure": "a calculated one from the Open Quantum Materials Database", "slab": {"atoms": 72, "thickness_A": 21.4, "surface_cell": {"a": 5.1, "b": 8.84, "gamma": 90.0}}}, "values": {"surface_energy_J_per_m2": 0.91, "ionisation_energy_eV": 4.84, "electron_affinity_eV": 1.84, "ionisation_energy_hse06_eV": 5.6, "electron_affinity_hse06_eV": 1.55, "gap_at_face_eV": 3.01, "tensile_surface_stress_averaged_over_directions_N_per_m": -1.2, "outer_atoms_move_out_from_slab_middle_A": {"Sr": -0.51}}, "ground_state": {"method": "r²SCAN", "program": "dft", "energy_above_hull_meV_per_atom": 90, "magnetic_order": "none"}, "notes_on_the_results": {"notes": ["The surface stress isn't converged with thickness: a thinner slab gives -1.0 N/m."]}, "run_times": {"this_property": ["The learned potential PET-OMat, first guess at the structure, which DFT may not use (9 atoms): 8 s on 4 vCPUs (Intel Xeon).", "The learned potential PET-OMat, screening and relaxations of candidate slabs, 4 runs (at most 128 atoms): from 93 s (1 face) to 9.1 min (13 faces) on 16 vCPUs (AMD EPYC), summing to 15 min.", "r²SCAN relaxation in a fixed cell, 7 runs (cell with vacuum): from 32 s (36 atoms, 6 k-points, 11 steps) to 1.9 min (54 atoms, 6 k-points, 11 steps) on 16 vCPUs, summing to 7.6 min.", "r²SCAN single point, 11 runs: from 17 s (36 atoms, 12 k-points, cell with vacuum) to 3.2 min (45 atoms, 88 k-points, cell with vacuum) on 16 vCPUs, summing to 8.8 min.", "r²SCAN single point, 6 runs: from 8 s (9 atoms, 120 k-points) to 26 s (54 atoms, 4 k-points, cell with vacuum) on 4 vCPUs (AMD EPYC), summing to 1.8 min.", "r²SCAN single point with band energies, 3 runs (cell with vacuum): from 58 s (54 atoms, 12 k-points, bands at 22 k-points) to 1.8 min (81 atoms, 9 k-points, bands at 16 k-points) on 16 vCPUs (Intel Xeon), summing to 4.4 min.", "r²SCAN single point with band energies (9 atoms, 4×4×4 k-mesh, bands at 1 k-point): 8 s on 4 vCPUs (AMD EPYC).", "HSE06 single point with band energies (9 atoms, 4×4×4 k-mesh, bands at 1 k-point): 17 s on 16 vCPUs (AMD EPYC).", "HSE06 single point, 3 runs (cell with vacuum): from 59 s (54 atoms, 4 k-points) to 1.8 min (54 atoms, 6 k-points) on 16 vCPUs, summing to 3.9 min.", "Together these used 11 vCPU-hours.", "These runs were for 5 cuts of its faces together."]}}